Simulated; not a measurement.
{"material": "amorphous Hf₄₄Si₃₈Zr₁₈ oxynitride with 28% N", "family": "amorphous high-κ oxides", "design": {"base": "Hf", "second": "Zr", "second_percent": 18, "third": "Si", "third_percent": 38, "fourth": null, "fourth_percent": 0, "nitrogen": 28}, "nominal_atomic_percent": {"Hf": 15.97, "N": 17.83, "O": 45.86, "Si": 13.8, "Zr": 6.54}, "method": "One cell of this glass, which learned potentials quenched from the melt and DFT then relaxed. One cell's values scatter about the glass's. Springs kept the hot anions from pairing. So fast a quench leaves more disorder than a real glass has, and the composition may really crystallise or unmix. VASP then calculated the cells in r²SCAN+rVV10 at one k-point, without spin. A cell counts as relaxed if no force is over 0.15 eV/Å. A learned potential proposes how the ions follow a strain or a field, and directions in which it slides are pinned. That can leave one cell's modulus a fifth too high. The moduli are Voigt's averages, an upper bound. Neighbours are counted within 1.32 times the cation's usual distance to its three nearest anions, and their means are over the cations. The mean bond length averages each kind of bond's median. The formation energy is from the elements' crystals and molecules, whose runs had their own cutoff and k-meshes, with no correction. The electrons' responses are plain r²SCAN's. The spectrum is of independent electrons on a finer mesh, with the empty bands raised by HSE06's shift. Tauc's line is fitted where α is 30,000 to 200,000 per cm, and no gap is given where it ends well below the cells' lowest transitions. The index is at 633 nm, from ε∞ in a finite field, with that spectrum's dispersion.", "check_against_measurements": {"summary": "Against measurements on dense films and bulk glasses of oxides and oxynitrides, this method's mean error, and its root-mean-square error in a change, were: density 1% low and 5% (45 cases); Young's modulus 18% low and 21% (29 cases); index 1% high and 3% (34 cases); dielectric constant κ 3% low and 37% (76 cases); Tauc gap 13% low and 23% (31 cases, and 1 with no value). Over amorphous materials of all sorts, they were 1% high and 2% for 50 bond lengths, and 1% high and 13% for 53 coordination numbers. No formation energy or thermal conductivity was compared.", "properties": {"density": {"bar": "met", "least_change_taken_as_resolved": "12%"}, "Young's modulus": {"bar": "missed, with an error in a change of 21% (23% among films), against a bar of 11% and 64% for predicting no change", "least_change_taken_as_resolved": "26%"}, "refractive index": {"bar": "missed, with an error in a change of 4.1% among films, against a bar of 3.5% and 19% for predicting no change", "least_change_taken_as_resolved": "7%"}, "dielectric constant κ": {"bar": "missed, with an error in a change of 37% (45% among films), against a bar of 15% and 90% for predicting no change", "least_change_taken_as_resolved": "57%"}, "Tauc gap": {"bar": "missed, with an error in a change of 23%, against a bar of 9% and 39% for predicting no change", "least_change_taken_as_resolved": "26%"}, "mean bond length": {"bar": "missed, with an error in a change of 2.7% among films, against a bar of 2% and 22% for predicting no change", "least_change_taken_as_resolved": "4%"}, "mean coordination number": {"bar": "missed, with an error in a change of 13% (15% among films), against a bar of 10% and 69% for predicting no change", "least_change_taken_as_resolved": "17%"}}}, "atoms_in_the_cell": {"Hf": 16, "N": 18, "O": 47, "Si": 14, "Zr": 7}, "density_g_per_cm3": 6.35, "youngs_modulus_gpa": 125.581, "mean_coordination": 5.297, "mean_bond_length_angstrom": 2.0, "formation_energy_ev_per_atom": -2.821, "static_dielectric_constant": 14.781, "refractive_index": 2.085, "tauc_gap_ev": 4.071, "bulk_modulus_gpa": 105.439, "shear_modulus_gpa": 48.245, "electronic_dielectric_constant": 4.187, "hse06_gap_between_levels_at_gamma_ev": 4.408, "failures": [], "structure_from_the_learned_potential": {"cubic_cell_side_angstrom": 10.867, "positions_angstrom": {"Hf": [[6.135, 7.337, 10.708], [0.661, 3.394, 9.16], [1.757, 4.195, 5.641], [4.48, 2.487, 6.08], [4.354, 9.616, 3.766], [9.52, 0.73, 4.983], [5.847, 2.782, 0.517], [1.783, 1.375, 3.987], [3.968, 0.302, 8.767], [6.075, 1.347, 3.349], [1.285, 9.247, 5.751], [0.775, 10.734, 9.252], [3.939, 3.798, 2.938], [4.071, 6.607, 5.38], [10.493, 4.001, 2.934], [7.299, 5.139, 2.977]], "N": [[2.084, 7.024, 0.789], [3.098, 8.487, 6.109], [4.916, 0.771, 7.032], [7.334, 6.437, 9.211], [2.286, 4.824, 9.512], [5.025, 1.059, 10.326], [7.139, 1.254, 1.138], [10.247, 8.228, 1.929], [6.041, 3.492, 2.58], [2.373, 2.244, 6.067], [4.761, 0.078, 2.319], [0.101, 5.046, 4.743], [2.205, 7.512, 8.8], [0.589, 0.338, 5.581], [1.561, 1.054, 1.951], [10.441, 6.621, 10.632], [7.656, 5.067, 6.935], [8.253, 7.313, 3.889]], "O": [[4.435, 6.661, 7.311], [4.102, 1.984, 4.081], [9.369, 10.627, 1.251], [2.19, 10.849, 7.639], [1.927, 3.522, 3.605], [5.866, 10.663, 4.688], [0.437, 5.996, 2.59], [10.465, 9.309, 10.18], [6.448, 2.429, 5.338], [4.282, 8.162, 2.359], [6.129, 5.967, 4.585], [8.204, 1.084, 3.425], [0.178, 7.835, 4.531], [6.948, 6.162, 1.194], [7.379, 7.735, 6.577], [2.478, 6.99, 3.571], [4.86, 3.984, 10.0], [7.968, 8.754, 0.192], [4.486, 9.186, 8.248], [9.0, 2.455, 6.221], [3.848, 4.527, 5.06], [9.794, 2.17, 1.672], [3.829, 2.678, 1.27], [4.42, 3.866, 7.649], [6.963, 2.495, 7.947], [8.661, 4.183, 4.151], [2.488, 10.24, 4.184], [5.561, 8.257, 5.019], [0.758, 3.616, 1.11], [5.385, 9.153, 0.029], [4.336, 6.605, 10.287], [6.911, 10.253, 8.594], [8.998, 4.794, 1.762], [0.274, 9.253, 7.631], [0.408, 4.041, 7.199], [0.321, 1.546, 8.01], [7.277, 3.821, 10.334], [7.853, 0.359, 6.297], [9.651, 6.688, 7.577], [9.517, 9.756, 4.211], [10.693, 2.188, 4.064], [1.985, 6.216, 5.703], [2.479, 10.543, 10.212], [9.799, 4.109, 9.527], [4.018, 5.578, 2.126], [2.8, 2.304, 9.032], [0.344, 1.559, 10.397]], "Si": [[1.017, 6.415, 4.221], [8.624, 1.065, 1.832], [1.377, 1.164, 6.823], [9.475, 9.115, 0.668], [2.725, 6.432, 10.084], [9.617, 8.269, 3.582], [3.487, 7.983, 7.709], [3.541, 3.758, 9.092], [0.387, 6.954, 1.214], [0.503, 2.022, 1.094], [7.464, 1.946, 6.54], [3.233, 6.977, 2.076], [7.994, 6.573, 7.631], [6.976, 7.346, 4.969]], "Zr": [[6.438, 4.347, 8.533], [3.425, 0.69, 0.978], [8.737, 5.313, 10.703], [6.088, 10.002, 6.776], [6.642, 10.547, 10.54], [0.099, 7.58, 8.844], [9.423, 4.454, 6.075]]}}, "structure_relaxed_by_dft": {"cubic_cell_side_angstrom": 10.856, "positions_angstrom": {"Hf": [[6.144, 7.34, 10.709], [0.652, 3.382, 9.18], [1.77, 4.214, 5.663], [4.486, 2.49, 6.081], [4.336, 9.603, 3.783], [9.512, 0.741, 4.999], [5.832, 2.795, 0.529], [1.782, 1.374, 3.996], [3.958, 0.283, 8.769], [6.08, 1.348, 3.356], [1.301, 9.251, 5.707], [0.769, 10.708, 9.229], [3.92, 3.783, 2.947], [4.089, 6.595, 5.339], [10.484, 3.992, 2.946], [7.295, 5.118, 2.973]], "N": [[2.103, 7.024, 0.785], [3.137, 8.517, 6.079], [4.894, 0.763, 7.031], [7.335, 6.431, 9.201], [2.277, 4.828, 9.5], [5.016, 1.061, 10.334], [7.106, 1.25, 1.171], [10.239, 8.216, 1.908], [6.025, 3.478, 2.597], [2.38, 2.253, 6.072], [4.747, 0.087, 2.342], [0.103, 5.053, 4.746], [2.214, 7.514, 8.776], [0.592, 0.341, 5.599], [1.55, 1.055, 1.96], [10.47, 6.58, 10.597], [7.625, 5.06, 6.918], [8.265, 7.311, 3.884]], "O": [[4.435, 6.65, 7.272], [4.095, 1.987, 4.091], [9.337, 10.617, 1.228], [2.187, 10.837, 7.636], [1.915, 3.53, 3.618], [5.845, 10.655, 4.693], [0.448, 5.984, 2.575], [10.45, 9.277, 10.154], [6.447, 2.413, 5.323], [4.304, 8.149, 2.373], [6.129, 5.962, 4.572], [8.209, 1.069, 3.435], [0.189, 7.832, 4.504], [6.937, 6.149, 1.204], [7.366, 7.737, 6.566], [2.487, 6.985, 3.563], [4.837, 3.967, 10.002], [7.956, 8.721, 0.186], [4.495, 9.169, 8.24], [8.993, 2.468, 6.219], [3.859, 4.523, 5.057], [9.779, 2.167, 1.685], [3.815, 2.676, 1.273], [4.396, 3.872, 7.643], [6.927, 2.514, 7.932], [8.664, 4.181, 4.152], [2.448, 10.221, 4.156], [5.567, 8.247, 4.989], [0.74, 3.612, 1.069], [5.365, 9.143, 0.044], [4.349, 6.598, 10.258], [6.887, 10.257, 8.602], [8.99, 4.788, 1.763], [0.283, 9.225, 7.607], [0.419, 4.042, 7.21], [0.316, 1.55, 8.015], [7.256, 3.825, 10.328], [7.844, 0.361, 6.308], [9.634, 6.65, 7.526], [9.54, 9.763, 4.189], [10.688, 2.185, 4.072], [1.994, 6.241, 5.694], [2.465, 10.529, 10.205], [9.752, 4.075, 9.492], [4.027, 5.562, 2.124], [2.79, 2.292, 9.036], [0.324, 1.531, 10.386]], "Si": [[1.02, 6.407, 4.208], [8.603, 1.064, 1.837], [1.378, 1.179, 6.83], [9.464, 9.101, 0.652], [2.733, 6.434, 10.059], [9.624, 8.275, 3.566], [3.492, 7.981, 7.679], [3.522, 3.754, 9.087], [0.4, 6.945, 1.198], [0.492, 2.009, 1.085], [7.459, 1.953, 6.539], [3.251, 6.968, 2.067], [7.972, 6.563, 7.614], [6.982, 7.345, 4.952]], "Zr": [[6.407, 4.354, 8.534], [3.419, 0.681, 0.984], [8.74, 5.298, 10.692], [6.071, 9.99, 6.76], [6.63, 10.54, 10.549], [0.101, 7.555, 8.798], [9.422, 4.47, 6.094]]}}, "run_times": ["melt and quench on the learned potential PET-MAD-S 1.6 (with VASP's single points, to correct its pressure), 6 runs (99 to 102 atoms): 5,676 to 6,120 s each on 4 vCPUs (AMD EPYC).", "r²SCAN+rVV10 relaxation in VASP, 6 runs (99 to 102 atoms): 282 to 935 s each on 16 vCPUs (AMD EPYC).", "r²SCAN response to a field in VASP, 4 runs (99 to 102 atoms): 1,862 to 3,262 s each on 16 vCPUs (AMD EPYC).", "r²SCAN+rVV10 force constants in VASP, 4 runs (99 to 102 atoms): 615 to 816 s each on 16 vCPUs (AMD EPYC).", "r²SCAN+rVV10 elastic constants in VASP, 6 runs (99 to 102 atoms): 763 to 1,568 s each on 16 vCPUs (AMD EPYC, Intel Xeon).", "HSE06 levels in VASP, 4 runs (99 to 102 atoms): 232 to 270 s each on 16 vCPUs (AMD EPYC).", "r²SCAN optical spectrum in VASP, 4 runs (99 to 102 atoms): 594 to 1,297 s each on 16 vCPUs (AMD EPYC, Intel Xeon)."]}